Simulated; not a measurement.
{"defect": "a dangling bond on O, backed by one Hf", "passivant": "CH₃", "place": "2.0 Å into the amorphous HfO₂ from interface 1, monolayer MoS₂ under amorphous HfO₂", "stack": "amorphous HfO₂ on monolayer MoS₂", "series": ["one dangling bond's passivants (at H194, a dangling bond on O, backed by one Hf) in a stack of amorphous HfO₂ on monolayer MoS₂, by the passivant", "CH₃ on the dangling bonds in a stack of amorphous HfO₂ on monolayer MoS₂"], "model": "The clean cell has 198 atoms and is 12.7 × 11.0 Å in the plane. It repeats 6 Å of monolayer MoS₂ and 13 Å of amorphous HfO₂, with no vacuum. The periodic stack alternates unstrained monolayer MoS₂ with amorphous HfO₂, whose outermost O atoms are 11 Å apart, across van der Waals gaps. One S atom has a weak bond of 2.9 Å to an exposed Hf. The oxide's faces have 2.9 hydroxyl groups per nm². The oxide was melted and quenched alone, between flat walls, on the learned potential NEP89, and then annealed on the learned potential PET-MAD, while a restraint kept the film from polarising along the normal. This one was chosen from 8 that r²SCAN+rVV10 relaxed, by their energies, gaps, built-in fields and odd coordinations. r²SCAN+rVV10 aged it by keeping whichever of 252 local disturbances lowered it without ordering the glass further, and relaxed its atoms and its period. It is one model of many possible local structures.", "method": "Plane-wave PAW DFT in our DFT code, with waves that fade out about a cutoff of 510 eV and end at 561, the one k-point (¼, ¼, ¼) and 0.01 eV of Gaussian smearing. The meta-GGA r²SCAN and the screened hybrid HSE06 each relaxed all the atoms, at a fixed lattice. In this stack r²SCAN has rVV10 and HSE06 has D3(BJ), and the others have no dispersion. In the model that corrects for periodic images, the sheet has its bulk crystal's permittivities over one layer's spacing, and a further 0.6 Å of vacuum, with smoothed edges, parts it from the insulator on each side. That width was fitted to the far atoms' potentials in 58 charged states of such stacks with glasses, and in five with h-BN. The learned potential PET-MAD, which knows no charge, relaxed 20 starts of the bare defect and 72 with the passivant, and proposed their forms. Rough neutral single points, and then the relaxed states' orbitals, suggested which charges could be stable with the Fermi level between about -0.8 and 3.7 eV on HSE06's scale below. No charge past ±4 was tried, nor past ±2 in a cell that differs from the clean one only by an O atom or an added H. r²SCAN relaxed the likeliest forms, and any that were built by rule, with the charge +3, +2, +1, 0 or −1 when bare and +2, +1 or 0 with the passivant. In each charge that the passivated one held, it also relaxed any new form among the lowest two that another learned potential found from those forms and 32 or more distortions. For the passivated defect that search had two rounds, whose starts and forms are counted together, repeats included. The second had more and other distortions, and handed up to twice as many forms to r²SCAN. HSE06 relaxed the lowest of them, and further starts. Each charge's lowest state was then solved again with a free spin and a search for lower electronic states. A charge counts only if it stays at the defect, and its periodic images are removed by this study's own solution of Komsa and Pasquarello's model for layered dielectrics. The single points are only of the charges that HSE06 holds. So small a cell can't show a shallow level. A layer's band edges are calculated apart, in the same functional on a k-mesh, and lined up by the potential at its inner atoms. They are the bulk material's, and lack a thin layer's confinement, though a monolayer's are those of the lone sheet. A crystal's have r²SCAN's shift from spin–orbit coupling, which nothing else has, and a glass's lie in the tails of its bands. No energy has vibrations or temperature.", "known_errors": "Against 10 measured activation energies of H₂'s reaction with dangling bonds and of the H's loss, with zero-point terms, HSE06 was 0.35 eV off on average (16% of their size). That missed our marks, but beat predicting no change between like cases. The others' mean misses were: HISS 0.36 eV (17%), r²SCAN 0.39 eV (18%). At the Si and Ge of a channel, its barriers counted from H₂ in the gas were on average 0.33 eV too low (21%), and its energies to free an H atom 0.48 eV too high (18%). Some of the measured barriers count from H₂ dissolved in the oxide, which could move that first error by 0.1 eV (6%) either way. Those are all in Si, SiGe, SiC or SiO₂, and no other material's, passivant's or step's energy was checked. r²SCAN's anharmonic X–H stretches were on average 2.6% from 12 measured ones, some of them on free surfaces. That failed our check, as it did no better between like cases than predicting no change. Against 10 measured levels of dangling bonds at Si and SiC under SiO₂, HSE06 was 0.58 eV off on average (28% of the gap). That failed our check, as it did no better between like cases than predicting no change. On Si its +1/0 levels were on average 0.31 eV too low (28%), and its 0/−1 levels 0.13 eV too high (12%). On SiC those of a C adatom over a second-layer C, which may not be the measured centre, were 2.01 eV too high (62%). Against 46 measured levels of main-group defects in bulk crystals, placed in the middle of such stacks' channels, HSE06 gave a value for 43, and was 0.13 eV off on average (7% of the gap). That missed our marks, but beat predicting no change between like cases. Against 24 measured levels of transition metals placed likewise, HSE06 was 0.18 eV off on average (13% of the gap). That passed our check. Against 9 measured levels in insulators, which are less surely assigned, HSE06 gave a value for 7, and was 0.54 eV off on average (8% of the insulator's calculated gap), mostly too low. That missed our marks, but beat predicting no change between like cases. Against 36 measured valence offsets at insulators, HSE06 was 0.73 eV off on average (36% of their size), mostly too low. That missed our marks, but beat predicting no change between like cases. HSE06's isotropic hyperfine couplings were a median of 22% from 9 measured ones. That missed our marks, but beat predicting no change between like cases. A 4×4 k-mesh moved r²SCAN's formation energies of seven defects by up to 0.03 eV (about 1%) in a stack on Si that is 12 Å wide, and a Si vacancy's by 0.18 eV (about 5%) in one of 11 Å. The search for forms had one round unless the method says two, and it can miss a lower one, above all in a glass. After one round, a harder search put some charge over 0.1 eV lower in r²SCAN in 18 of 70 random defects, by 0.55 eV on average (19% of those formation energies) and up to 1.3. After two, a third round did so in 8 of 50 others, by 0.47 eV on average (23% of those formation energies) and up to 1.0. A state with fewer than two unpaired electrons had our DFT code's light search for lower electronic states, and its standard one lowered none of 180 such states. In 139 defects, VASP's r²SCAN levels on the same structures differed by 0.02 eV on average (0.8% of the first layer's HSE06 gap). In 73 cases drawn at random, a wider search from another seed found a passivated form over 0.1 eV lower in r²SCAN for 21, by up to 3.44 eV (74% of its binding energy). In 69 cases, VASP's r²SCAN binding energy on the same structures differed by 0.03 eV on average (0.5%).", "notes": ["The stack was built round an H atom at this site, so a larger passivant may have less room than one that was there as the insulator grew.", "In each charge the search preferred forms in which the passivant stays as a cap on that atom. One with other bonds can be lower.", "In HSE06's charge +2 the group has come apart, as H201 has left it.", "In HSE06's charge +1 the group has come apart, as H201 has left it.", "Where a charge has rebonded, that goes into its binding and reaction energies too.", "Bare: The defect may have further levels in its own layer's wider gap, since a charge whose orbital lies in the bands of monolayer MoS₂ can't be kept on it here.", "With the passivant: In HSE06's charge +2 and +1 every held start rebonded, so that the defect left the site at which it was made, or spread into the glass. A level to a charge that stayed includes that rearrangement, which needn't be undone when the carrier returns.", "With the passivant: The defect may have further levels in its own layer's wider gap, since a charge whose orbital lies in the bands of monolayer MoS₂ can't be kept on it here.", "With the passivant: In charge 0 it lies 0.8 Å into the amorphous HfO₂ from interface 1, monolayer MoS₂ under amorphous HfO₂.", "With the passivant: At a level outside the gap of monolayer MoS₂, one of the two charges would in time give its carrier to those bands. It stays at the defect here, since this thin cell's gap is wider or its own atoms hold it."], "conventions": "Edges, levels and orbitals count from each functional's own valence edge of monolayer MoS₂, where that layer comes nearest to the bare defect. A built-in field makes that edge vary with depth, which moves any energy that changes the charge. A binding energy is what it takes to remove the passivant, and a reaction energy is negative where passivation gives energy off. A solid element has its r²SCAN structure, a dense k-mesh, and no spin unless it's Cr, Mn, Fe, Co or Ni. An energy at an edge or at mid-gap has the Fermi level there in monolayer MoS₂, and each defect in its lowest held charge. Atoms keep their numbers in the clean stack, added ones follow those, and z runs across the layers. Each near atom is at its periodic image nearest the defect, so a bond may cross the cell's edge. An IAO charge is an atom's charge in our DFT code's intrinsic atomic orbitals.", "band_edges_eV": {"HSE06": {"monolayer MoS₂": {"valence": 0.0, "conduction": 2.12}, "amorphous HfO₂": {"valence": -0.83, "conduction": 4.72}}, "HISS": {"monolayer MoS₂": {"valence": 0.0, "conduction": 2.14}, "amorphous HfO₂": {"valence": -1.27, "conduction": 5.09}}, "TASK": {"monolayer MoS₂": {"valence": 0.0, "conduction": 1.76}, "amorphous HfO₂": {"valence": -0.37, "conduction": 4.95}}, "r²SCAN": {"monolayer MoS₂": {"valence": 0.0, "conduction": 1.73}, "amorphous HfO₂": {"valence": -0.43, "conduction": 3.99}}}, "binding_energy_eV": {"against a free CH₃ radical": {"with both in charge +1": {"HSE06": 3.7, "HISS": 3.2, "r²SCAN": 3.52}, "with both in charge 0": {"HSE06": 3.72, "HISS": 3.22, "r²SCAN": 3.18}, "at the valence edge": {"HSE06": 5.93, "HISS": 5.5, "r²SCAN": 5.29}, "at mid-gap": {"HSE06": 4.52, "HISS": 4.32, "r²SCAN": 3.54}, "at the conduction edge": {"HSE06": 2.44, "HISS": 2.08, "r²SCAN": 2.02}}}, "reaction_energy_at_mid-gap_eV": {"exchanging atoms with graphite and H₂ molecules": {"HSE06": -3.29, "HISS": -3.32, "r²SCAN": -2.36}, "from CH₄, giving off 1/2 H₂": {"HSE06": -2.04, "HISS": -1.87, "r²SCAN": -1.19}}, "effect on the gap of monolayer MoS₂": {"bare, it has a deep level in the gap; with the passivant, it has a deep level in the gap, with a charge that has rebonded": ["HSE06", "HISS", "TASK", "r²SCAN"]}, "lowest_held_charges_as_the_Fermi_level_rises_through_that_gap": {"bare": {"HSE06": ["+1", "−1"], "HISS": ["+1", "−1"], "TASK": ["+1", "0", "−1"], "r²SCAN": ["+1", "0", "−1"]}, "passivated": {"HSE06": ["+2", "0"], "HISS": ["+2", "0"], "TASK": ["+2", "0"], "r²SCAN": ["+2", "0"]}}, "charge_transition_levels_eV": {"bare": {"+1/0, which are never the lowest together in HSE06": {"HSE06": 0.94, "HISS": 1.04, "TASK": 0.27, "r²SCAN": 0.27}, "+1/−1": {"HSE06": 0.89, "HISS": 1.02, "TASK": 0.38, "r²SCAN": 0.42}, "0/−1, which are never the lowest together in HSE06": {"HSE06": 0.84, "HISS": 1.0, "TASK": 0.49, "r²SCAN": 0.58}}, "passivated": {"+2/+1, which are never the lowest together in HSE06": {"HSE06": 2.22, "HISS": 2.3, "TASK": 2.03, "r²SCAN": 1.77}, "+2/0": {"HSE06": 1.57, "HISS": 1.66, "TASK": 1.39, "r²SCAN": 1.19}, "+1/0, which are never the lowest together in HSE06": {"HSE06": 0.92, "HISS": 1.01, "TASK": 0.76, "r²SCAN": 0.62}}}, "agreement_of_the_functionals": {"spread_of_the_binding_energy_at_mid-gap": "0.98 eV, or 22% of HSE06's binding energy", "all_give_the_reaction_with_the_elements_one_sign": true}, "bare_at_mid-gap_in_HSE06": [{"charge": "−1", "net_spin_moment_mu_B": 0, "atoms": [{"atom": "O121", "bonds_angstrom": {"Hf79": 1.886, "Hf77": 2.066}, "bond_angles_degrees": [144.4], "iao_charge": -0.73, "iao_charge_in_the_clean_stack": -0.77}], "new_bonds_angstrom": {"Hf52–O143": 2.27, "Hf58–O159": 2.5, "Hf63–O168": 2.8, "Hf77–O121": 2.07}, "largest_move_of_a_host_atom_angstrom": {"within 5 Å": 1.13, "beyond": 0.29}, "localised_orbitals": [{"eV": -0.08, "spin": "both", "filling": 1.0, "share_on_the_near_atoms": 0.9, "largest_shares": {"O121": 0.46, "O138": 0.14, "O183": 0.11, "O120": 0.07}}], "included_correction_for_periodic_images_eV": 0.04}], "passivated_in_HSE06": [{"charge": "+2", "net_spin_moment_mu_B": 0, "atoms": [{"atom": "C199", "bonds_angstrom": {"H202": 1.091, "H200": 1.098, "O121": 1.215}, "bond_angles_degrees": [118.9, 119.0, 121.7], "iao_charge": 0.13}, {"atom": "H200", "bonds_angstrom": {"C199": 1.098}, "iao_charge": 0.15}, {"atom": "H201", "bonds_angstrom": {"O167": 0.96}, "iao_charge": 0.4}, {"atom": "H202", "bonds_angstrom": {"C199": 1.091}, "iao_charge": 0.17}, {"atom": "O121", "bonds_angstrom": {"C199": 1.215, "Hf79": 2.162}, "bond_angles_degrees": [132.1], "iao_charge": -0.36, "iao_charge_in_the_clean_stack": -0.77}, {"atom": "Hf50", "bonds_angstrom": {"O118": 2.028, "O152": 2.037, "O106": 2.045, "O179": 2.077, "O107": 2.137, "O134": 2.19, "O115": 2.726}, "iao_charge": 1.5, "iao_charge_in_the_clean_stack": 1.5}, {"atom": "O151", "bonds_angstrom": {"Hf85": 1.996, "Hf71": 2.044, "Hf65": 2.217}, "bond_angles_degrees": [98.9, 116.7, 144.2], "iao_charge": -0.72, "iao_charge_in_the_clean_stack": -0.74}, {"atom": "Hf53", "bonds_angstrom": {"O110": 1.952, "O183": 1.957, "O124": 2.006, "O157": 2.189, "O155": 2.237}, "iao_charge": 1.59, "iao_charge_in_the_clean_stack": 1.6}], "new_bonds_angstrom": {"Hf52–O143": 2.5, "Hf58–O159": 2.49, "O121–C199": 1.22, "O167–H201": 0.96, "C199–H200": 1.1, "C199–H202": 1.09}, "broken_bonds_angstrom": {"Hf50–O151": 3.06, "Hf53–O120": 3.06, "Hf70–O155": 3.27}, "largest_move_of_a_host_atom_angstrom": {"within 5 Å": 0.67, "beyond": 0.34}, "included_correction_for_periodic_images_eV": 0.23, "near_atoms_angstrom": {"C199": [-0.21, 0.3, -0.08], "H200": [0.88, 0.36, -0.12], "H202": [-0.73, -0.46, -0.67], "O121": [-0.85, 0.97, 0.71], "H191": [1.1, -2.03, 0.1], "O155": [0.88, -2.31, 1.0], "S36": [-0.17, 1.28, -2.49], "O183": [-2.31, -1.56, 0.76], "O120": [-0.04, -0.45, 2.87], "O167": [1.64, 1.18, 2.16], "H201": [2.19, 1.54, 1.46], "S33": [1.43, -1.47, -2.44], "Hf79": [-0.4, 1.71, 2.69], "S21": [-1.75, -1.48, -2.49], "Hf59": [1.96, -1.07, 2.66], "Hf53": [-1.19, -2.96, 1.54], "O99": [3.41, -0.51, 1.41], "O170": [-0.05, 3.55, 1.53], "O138": [-3.95, 1.19, 0.54], "Mo42": [1.45, 0.36, -3.98], "O141": [-2.28, 2.55, 2.63], "H193": [3.87, 1.92, -0.3], "Mo35": [-1.75, 0.35, -4.01], "O110": [-1.6, -2.75, 3.43], "O100": [-1.14, 1.0, 4.47], "S18": [-0.17, -4.2, -2.44], "O124": [-2.5, -4.43, 1.16], "O157": [-0.16, -4.78, 2.18], "O118": [-2.46, 3.21, 5.5], "O179": [-1.63, 0.63, 7.3], "O107": [-3.88, 1.2, 6.35], "O134": [-0.39, 2.96, 7.39], "Hf71": [-3.05, -0.83, 7.49], "Hf50": [-2.53, 2.49, 7.39], "Hf65": [-5.87, 0.7, 7.06], "O151": [-4.32, 0.33, 8.59], "O106": [-4.09, 3.72, 7.9], "Hf85": [-3.86, 0.58, -9.08], "O152": [-2.39, 2.45, 9.42], "O115": [-1.89, 4.87, 8.56]}}, {"charge": "+1", "net_spin_moment_mu_B": 1, "atoms": [{"atom": "C199", "bonds_angstrom": {"H202": 1.083, "H200": 1.09, "O121": 1.288}, "bond_angles_degrees": [117.9, 119.9, 120.5], "iao_charge": -0.12}, {"atom": "H200", "bonds_angstrom": {"C199": 1.09}, "iao_charge": 0.13}, {"atom": "H201", "bonds_angstrom": {"O167": 0.974}, "iao_charge": 0.39}, {"atom": "H202", "bonds_angstrom": {"C199": 1.083}, "iao_charge": 0.15}, {"atom": "O121", "bonds_angstrom": {"C199": 1.288, "Hf79": 1.993}, "bond_angles_degrees": [137.1], "iao_charge": -0.47, "iao_charge_in_the_clean_stack": -0.77}], "new_bonds_angstrom": {"O121–C199": 1.29, "O167–H201": 0.97, "C199–H200": 1.09, "C199–H202": 1.08}, "largest_move_of_a_host_atom_angstrom": {"within 5 Å": 0.32, "beyond": 0.2}, "hirshfeld_spins": {"C199": 0.4, "Mo45": 0.16, "O121": 0.12}, "hyperfine_couplings_MHz": [{"atom": "C199", "isotope": "C-13", "isotropic": 67.4, "principal_values": [16.8, 17.7, 167.7]}, {"atom": "S36", "isotope": "S-33", "isotropic": 84.0, "principal_values": [71.7, 88.7, 91.8]}, {"atom": "H200", "isotope": "H-1", "isotropic": -43.7, "principal_values": [-69.0, -40.0, -22.1]}, {"atom": "H202", "isotope": "H-1", "isotropic": -43.0, "principal_values": [-68.9, -38.3, -21.8]}], "localised_orbitals": [{"eV": 1.73, "spin": "up", "filling": 1.0, "share_on_the_near_atoms": 0.71, "largest_shares": {"C199": 0.29, "O121": 0.14, "Mo45": 0.1, "H202": 0.07}}], "included_correction_for_periodic_images_eV": 0.02}, {"charge": "0", "net_spin_moment_mu_B": 0, "atoms": [{"atom": "C199", "bonds_angstrom": {"H200": 1.086, "H202": 1.095, "H201": 1.098, "O121": 1.364}, "bond_angles_degrees": [105.0, 105.8, 110.3, 110.6, 111.5, 113.2], "iao_charge": -0.21}, {"atom": "H200", "bonds_angstrom": {"C199": 1.086}, "iao_charge": 0.12}, {"atom": "H201", "bonds_angstrom": {"C199": 1.098}, "iao_charge": 0.13}, {"atom": "H202", "bonds_angstrom": {"C199": 1.095}, "iao_charge": 0.12}, {"atom": "O121", "bonds_angstrom": {"C199": 1.364, "Hf79": 1.937}, "bond_angles_degrees": [129.9], "iao_charge": -0.55, "iao_charge_in_the_clean_stack": -0.77}], "new_bonds_angstrom": {"O121–C199": 1.36, "C199–H200": 1.09, "C199–H201": 1.1, "C199–H202": 1.09}, "largest_move_of_a_host_atom_angstrom": {"within 5 Å": 0.48, "beyond": 0.44}, "included_correction_for_periodic_images_eV": 0.0}], "hydrogen's_vibrations_in_r²SCAN": {"charge": "+2", "stretches_with_only_that_bond's_atoms_moving_per_cm": [{"bond": "C199–H202", "length_angstrom": 1.093, "with_H": {"harmonic": 3051, "anharmonic_fundamental": 2909}, "with_D": {"harmonic": 2240, "anharmonic_fundamental": 2163}}, {"bond": "O167–H201", "length_angstrom": 0.966, "with_H": {"harmonic": 3746, "anharmonic_fundamental": 3570}, "with_D": {"harmonic": 2727, "anharmonic_fundamental": 2633}}]}, "higher_forms_with_the_passivant": {"charge +2": {"r²SCAN": [{"eV_higher": 0.32, "net_spin_moment_mu_B": 0, "new_bonds_angstrom": {"O120–H202": 0.97, "O121–C199": 1.25, "C199–H200": 1.1, "C199–H201": 1.1}, "broken_bonds_angstrom": {"Hf79–O120": 3.04}}]}, "charge +1": {"r²SCAN": [{"eV_higher": 0.05, "net_spin_moment_mu_B": 1, "new_bonds_angstrom": {"O120–H202": 0.98, "O121–C199": 1.32, "C199–H200": 1.08, "C199–H201": 1.09}, "broken_bonds_angstrom": {"Hf79–O120": 3.07}}]}}, "run_times": ["r²SCAN relaxation in our DFT code, 13 runs (197 to 198 atoms): 98 to 682 s each on 16 vCPUs (AMD EPYC).", "search of the defect's forms with the learned potential PET-MAD, 3 runs (197 to 201 atoms): 168 to 284 s each on 16 vCPUs (AMD EPYC, Intel Xeon).", "r²SCAN single point with a search for lower states in our DFT code, 4 runs (197 to 198 atoms): 229 to 556 s each on 16 vCPUs (AMD EPYC).", "r²SCAN rough single points on the proposed forms in our DFT code, 7 runs (197 to 201 atoms): 46 to 193 s each on 16 vCPUs (AMD EPYC, AMD EPYC 9755, Intel Xeon 6975P-C).", "HSE06 relaxation in our DFT code, 2 runs (197 to 198 atoms): 648 to 1,811 s each on 16 vCPUs (AMD EPYC).", "HSE06 single point with a search for lower states in our DFT code, 4 runs (197 to 198 atoms): 58 to 59 s each on one H200.", "HSE06 relaxation in our DFT code, 3 runs (197 atoms): 27 to 37 s each on one H200.", "HISS single point with a search for lower states in our DFT code, 3 runs (197 atoms): 76 to 87 s each on one H200.", "HISS single point with a search for lower states in our DFT code, 4 runs (198 to 201 atoms): 85 to 102 s each on one H100.", "TASK single point with a search for lower states in our DFT code, 4 runs (197 to 198 atoms): 264 to 665 s each on 16 vCPUs (AMD EPYC).", "r²SCAN relaxation in our DFT code, 22 runs (198 to 201 atoms): 15 to 37 s each on one H100.", "relaxations with a learned potential, and not DFT, 6 runs (201 atoms): 10 to 22 s each on one shared H100.", "r²SCAN single point with a search for lower states in our DFT code, 3 runs (201 atoms): 21 to 28 s each on one H100.", "HSE06 relaxation in our DFT code, 4 runs (201 atoms): 27 to 52 s each on one H100.", "HSE06 single point with a search for lower states in our DFT code, 3 runs (201 atoms): 56 to 63 s each on one H100.", "TASK single point with a search for lower states in our DFT code, 3 runs (201 atoms): 23 to 28 s each on one H100.", "r²SCAN displacements of hydrogen in our DFT code (201 atoms): 1,150 s on 16 vCPUs (Intel Xeon 6975P-C)."]}